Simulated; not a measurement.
{"title": "Condensation, on β-Si₃N₄(0001) with 6.0 NH₂ and 6.0 NH per nm²: first BCl₃ binds at N–H and loses Cl as HCl; then NH₃ replaces the grafted group's Cl with NH₂, releasing HCl (twice); and in this step the grafted group loses NH₂ as NH₃ to another N–H", "sort": "condensation", "process": "Steps of this sort occur in a film's cross-linking during atomic layer deposition. These molecules and this surface are one of many combinations that were calculated for comparison, and need not be a working process.", "equation": "N–H* + N–B(NH₂)₂* → (N)₂B(NH₂)* + NH₃", "notation": "A star marks what is bound to the surface. The atoms before a grafted atom count the surface's hydrogens that its ligands have taken, and it may be bonded to more.", "surface": "β-Si₃N₄(0001) with 6.0 NH₂ and 6.0 NH per nm², carrying the product of N–H* + BCl₃ → N–BCl₂* + HCl, and then of N–BCl₂* + NH₃ → N–BCl(NH₂)* + HCl, and then of N–BCl(NH₂)* + NH₃ → N–B(NH₂)₂* + HCl. Its B atom is bonded to one NH of the face's own", "molecules": ["BCl₃, boron trichloride", "NH₃, ammonia"], "series": [{"series": "on several surfaces: first BCl₃ binds at X–H and loses Cl as HCl; then NH₃ replaces the grafted group's Cl with NH₂, releasing HCl (twice); and in this step the grafted group loses NH₂ as NH₃ to another X–H", "what_changes": "the surface", "here": "β-Si₃N₄(0001) with 6.0 NH₂ and 6.0 NH per nm²"}], "method": {"slab": "The slab was cut from the bulk crystal, with five atomic planes. Its lowest layers are held at the bulk's places, and their cut bonds are capped with H. Its top was annealed with the learned potential PET-MAD-S 1.6, and r²SCAN+rVV10 then chose among several forms. The cell has r²SCAN+rVV10's own lattice constants. The crystal's own narrow channels run straight through the slab, to its held back. For this record DFT relaxed all but the 60 held atoms of the slab's 165 (BSi₄₅N₇₁H₄₈), in a periodic cell of 13.16 by 13.16 Å at 120° (1.50 nm²) that is 25 Å high. Any DFT that went into making the slab beforehand, as for its lattice constants, was done in our DFT code, another plane-wave PAW code.", "dft": "Plane-wave PAW DFT in VASP 6.6.1, with a cutoff of 500 eV, the Γ point alone, Gaussian smearing of 0.01 eV and a dipole correction. Each gas is one molecule in a box, at the same cutoff. The PAW datasets are VASP's B_GW, H_GW, N_GW_new and Si, whose projectors are applied in real space on slabs. Structures were converged on r²SCAN+rVV10's own forces, to 0.03 eV/Å unless a doubt says otherwise, by our optimiser, in which a learned potential only chooses the next point. Each energy is then a single point from a fresh start, with its total moment held at a whole number. Where a closed shell on a slab had orbitals that polarise easily, or a narrow gap, a start with opposed moments was tried too, and a triplet if that won, if the gap was narrow or, in r²SCAN+rVV10, if one atom had filled and empty levels close together. A molecule with a small gap was tried at other total moments. Other methods began from r²SCAN+rVV10's moments, and on a slab kept an open shell's total. The lowest state is given, and that search can miss a lower one. The values in HSE06-D3(BJ), rev-vdW-DF2 and RPBE are such single points on r²SCAN+rVV10's structures, and not those methods' own minima or saddles. RPBE has no dispersion term, so can put a state that dispersion binds, as it does a large adsorbed molecule, far too high. Short launches in RPBE start each run, seed its spins, and print the charges of r²SCAN+rVV10's orbitals, which they then hold still. Their energies and forces, of which VASP can warn, aren't used.", "search": "Paths were searched with the potential PET-MAD (PET-MAD-S 1.6, learned from r²SCAN without spin), with D3(BJ) added. From 14 choices of reacting atoms it relaxed 255 poses with the bonds half made, tried to climb from 33 of them to saddles, and drove the bonds from 20 other starts, and found 41 paths, repeats included. The choices were of these sorts: at an NH bonded to two Si, with that group's own hydrogen; at an NH₂ bonded to one Si, with that group's own hydrogen; at an NH bonded to two Si, with the proton of a neighbour, an NH₂ bonded to one Si; at an NH₂ bonded to one Si, with the proton of a neighbour, an NH bonded to two Si. A second learned potential made 173 further searches for saddles. 6 of the lowest paths were then tried in DFT. The record gives one that runs downhill from the gas if there is one, and otherwise the lowest, preferring those without side reactions. Each saddle has a negative curvature in DFT, and was followed down on both sides. A lower path, or another reaction altogether, may exist.", "clusters": "A value “on a cluster” is the slab's in HSE06-D3(BJ), plus the named method's less HSE06-D3(BJ)'s on H13BN4Si2, which is cut from each structure around the reacting atoms, with H on its 7 cut bonds. A gas is its own cluster. Those runs are PySCF's, all-electron and scalar-relativistic (X2C), with density fitting and no counterpoise correction. The functionals are in x2c-TZVPPall with added diffuse functions, and the VV10 and rVV10 terms are evaluated on densities that were converged without them. CCSD(T) is on restricted Hartree–Fock orbitals in x2c-TZVPPall, with a frozen core, and without the empty natural orbitals that MP2 and HSE06 hardly fill. MP2 adds those orbitals and the step to x2c-QZVPPall with diffuse functions, without extrapolating. Whatever the cluster leaves out, such as most of a molecule's binding by dispersion, stays the hybrid's. As a test of the cut, the change from r²SCAN+rVV10 to HSE06-D3(BJ) in the reaction energy differs by 0.03 eV between cluster and slab, or 3% of that value. In six other cases, ωB97M-V's values on a cluster lay a mean 0.07 eV (6%) from its values on the whole slab in our DFT code, mostly binding more, and 0.19 eV (25%) for one adsorption.", "zero_point_terms": "They are harmonic, from the vibrations of 13 atoms at and around the reacting bonds, with all the others held. Each is for r²SCAN+rVV10's own states, and needn't suit a method whose value is between others. DFT's are from central differences of 0.03 Å, which soften the turning of an X–H, so that a free H₂'s or HF's reads up to about 200i cm⁻¹. "}, "known_errors": ["This sort of step hasn't been checked against measurements. Where 17 of our saddles' energies from the gas were set against experiments, mostly for small molecules on silicon and metals, r²SCAN+rVV10 was off by 0.38 eV on average (70% of their mean size), and too low in 16. On the same structures the error was 0.30 eV (55%) in rev-vdW-DF2, 0.28 eV (51%) in RPBE. These checks, and any counts of repeated searches, are from calculations in our DFT code, another code. On our DFT code's structures for 81 cases, VASP's barriers and energies differed from that code's by a mean 0.016 eV in r²SCAN+rVV10 (1.4% of their mean size), by 0.009 eV or less in HSE06-D3(BJ) and RPBE (under 1%), and by 0.031 eV in rev-vdW-DF2 (3%). In the 38 quickest of 64 cases that were repeated whole, r²SCAN+rVV10's values differed by a median 0.013 eV (1%). But three of those searches ended with another path or site, and had values up to fourfold, or 1.5 eV, apart.", "In 97 random steps of this kind, searched with one potential, a second search with twice the tries found a path more than 0.1 eV lower, or one with no barrier, in 16, where barriers averaged 0.9 eV. Three slower ones hadn't ended, and neither search can find a mechanism that wasn't among its routes.", "In our DFT code, a finer k-mesh moved barriers and reaction energies by under 0.01 eV on average (under 1%), and by 0.17 eV at most.", "Energies are electronic ones, extrapolated to no smearing, with no zero-point, thermal or entropy terms and no spin–orbit coupling. They hold for this slab and coverage, and the slab's size wasn't varied for this case."], "doubts": ["Some of these results are doubtful; see the notes after them."], "reacting_bonds": {"site_and_mechanism": "at an NH bonded to two Si, with that group's own hydrogen", "bonds_to_form": ["H125–N160", "B159–N101"], "bonds_to_break": ["N101–H125"], "bonds_free_to_break_or_stay": ["B159–N160"]}, "outcome": "One saddle was found on the path.", "values": [{"quantity": "barrier, for a part of the step", "definition": "The energy of the saddle less that of the surface before the step. The path itself starts 0.44 eV above the latter, and no barrier between those two was calculated.", "eV": {"r²SCAN+rVV10": 1.6, "CCSD(T) on a cluster": 1.65, "HSE06-D3(BJ)": 1.61, "rev-vdW-DF2": 1.52, "RPBE": 1.97, "ωB97M-V on a cluster": 1.65}, "agreement": "The slab's 3 methods with dispersion span 0.09 eV, or 6% of r²SCAN+rVV10's value.", "zero_point_term_to_add_eV": {"r²SCAN+rVV10": 0.04}}, {"quantity": "reverse barrier, for a part of the step", "definition": "The energy of the saddle less that of the path's end.", "eV": {"r²SCAN+rVV10": 0.4, "CCSD(T) on a cluster": 0.56, "HSE06-D3(BJ)": 0.47, "rev-vdW-DF2": 0.38, "RPBE": 0.28, "ωB97M-V on a cluster": 0.49}, "agreement": "The slab's 3 methods with dispersion span 0.09 eV, or 22% of r²SCAN+rVV10's value.", "zero_point_term_to_add_eV": {"r²SCAN+rVV10": -0.02}}, {"quantity": "reaction energy", "definition": "The energy of the products apart less that of the surface before the step. It's negative where the step releases energy. The surface after was relaxed from this path's end, and may not be in its lowest form.", "eV": {"r²SCAN+rVV10": 1.08, "CCSD(T) on a cluster": 0.99, "HSE06-D3(BJ)": 1.05, "rev-vdW-DF2": 1.01, "RPBE": 0.9, "ωB97M-V on a cluster": 1.04}, "agreement": "The slab's 3 methods with dispersion agree on the sign, and span 0.07 eV, or 6% of r²SCAN+rVV10's value. RPBE, without dispersion, has the same sign as r²SCAN+rVV10.", "zero_point_term_to_add_eV": {"r²SCAN+rVV10": -0.08}}, {"quantity": "reaction energy before anything leaves", "definition": "The energy of the path's end less that of the surface before the step.", "eV": {"r²SCAN+rVV10": 1.2, "CCSD(T) on a cluster": 1.09, "HSE06-D3(BJ)": 1.14, "rev-vdW-DF2": 1.14, "RPBE": 1.68, "ωB97M-V on a cluster": 1.16}, "agreement": "The slab's 3 methods with dispersion agree on the sign, and span 0.06 eV, or 5% of r²SCAN+rVV10's value. RPBE, without dispersion, has the same sign as r²SCAN+rVV10.", "zero_point_term_to_add_eV": {"r²SCAN+rVV10": 0.06}}, {"quantity": "desorption energy of what leaves", "definition": "The energy of the products apart less that of the path's end. It includes the surface's relaxation afterwards, and no barrier to it was searched for.", "eV": {"r²SCAN+rVV10": -0.12, "CCSD(T) on a cluster": -0.1, "HSE06-D3(BJ)": -0.09, "rev-vdW-DF2": -0.13, "RPBE": -0.78, "ωB97M-V on a cluster": -0.12}, "agreement": "The slab's 3 methods with dispersion agree on the sign, and span 0.04 eV, or 33% of r²SCAN+rVV10's value. RPBE, without dispersion, has the same sign as r²SCAN+rVV10.", "zero_point_term_to_add_eV": {"r²SCAN+rVV10": -0.14}}], "notes": ["Where two minima follow each other on the path, the saddle between them wasn't located. They can differ in conformation or in bonding.", "A separate search over sites and conformers found no product of this equation alone that lies more than 0.05 eV below this path's.", "No rate is given, since the barrier or the vibrations that were calculated don't support one.", "HSE06-D3(BJ)'s exact exchange is on VASP's coarser grid (PRECFOCK = Fast). "], "states": {"about": "All of these are r²SCAN+rVV10's, unless a key names another method. An atom's number is its place in the cell, and a bonded neighbour is any atom within about 1.3 times the sum of the covalent radii, which at a saddle can be a mere contact. Energies count from the surface before the step, with any arriving gas far away. An imaginary wavenumber is from DFT's curvature along a direction that the optimiser's model gave, so its size is roughly a lower limit. Stiff vibrations are the harmonic ones above 1300 cm⁻¹, of the atoms around the reacting bonds alone. A slab's gap and edges are those of the whole thin slab at its k-points, surface states and underside included, so they aren't the material's own. Where a molecule has no bound empty level, its LUMO is a state of its box. The dipole is the whole cell's, and is positive where its positive end is on top. Bader's charges are from VASP's smooth valence density, in basins that critic2 found, and in tests lay up to 0.23 e from those of our DFT code (about 6% of Si's, and 10% of H's). ", "in_order": [{"state": "the surface before the step", "is": "a minimum", "energy_eV": 0.0, "lengths_Å": {"H125–N160": 3.38, "B159–N101": 3.79, "N101–H125": 1.02, "B159–N160": 1.43}, "bonded_neighbours_Å": {"N101": "H125 1.02, Si65 1.71, Si89 1.71", "H125": "N101 1.02", "B159": "N160 1.43, N163 1.43, N134 1.44", "N160": "H161 1.00, H162 1.01, B159 1.43"}, "bader_charges_e": {"N101": -2.01, "H125": 0.46, "B159": 2.27, "N160": -1.68}, "gap_eV": {"r²SCAN+rVV10": 3.73, "HSE06-D3(BJ)": 4.17}, "band_edges_from_the_vacuum_eV": {"r²SCAN+rVV10": {"highest_filled": -4.3, "lowest_empty": -0.56}, "HSE06-D3(BJ)": {"highest_filled": -4.91, "lowest_empty": -0.74}}, "dipole_e_Å": 0.71}, {"state": "the path's start", "is": "a minimum", "energy_eV": 0.44, "lengths_Å": {"H125–N160": 2.11, "B159–N101": 3.42, "N101–H125": 1.02, "B159–N160": 1.42}}, {"state": "intermediate 1", "is": "a minimum", "energy_eV": 1.56, "lengths_Å": {"H125–N160": 1.04, "B159–N101": 3.01, "N101–H125": 2.3, "B159–N160": 1.51}}, {"state": "the saddle", "is": "a saddle", "energy_eV": 1.6, "lengths_Å": {"H125–N160": 1.04, "B159–N101": 2.41, "N101–H125": 2.43, "B159–N160": 1.53}, "angles_deg": {"N101–H125–N160": 93, "B159–N160–H125": 108, "H125–N101–B159": 51, "N160–B159–N101": 83}, "bonded_neighbours_Å": {"N101": "Si89 1.67, Si65 1.68", "H125": "N160 1.04", "B159": "N163 1.42, N134 1.45, N160 1.53", "N160": "H161 1.03, H125 1.04, H162 1.05, B159 1.53"}, "bader_charges_e": {"N101": -2.19, "H125": 0.53, "B159": 2.25, "N160": -1.61}, "gap_eV": {"r²SCAN+rVV10": 3.39, "HSE06-D3(BJ)": 3.8}, "dipole_e_Å": 0.97}, {"state": "the path's end", "is": "a minimum", "energy_eV": 1.2, "lengths_Å": {"H125–N160": 1.02, "B159–N101": 1.63, "N101–H125": 2.94, "B159–N160": 1.59}, "bonded_neighbours_Å": {"N101": "B159 1.63, Si89 1.73, Si65 1.75", "H125": "N160 1.02", "B159": "N163 1.52, N134 1.53, N160 1.59, N101 1.63", "N160": "H161 1.02, H125 1.02, H162 1.04, B159 1.59"}, "bader_charges_e": {"N101": -2.26, "H125": 0.49, "B159": 2.25, "N160": -1.47}, "gap_eV": {"r²SCAN+rVV10": 3.58, "HSE06-D3(BJ)": 4.03}, "dipole_e_Å": 0.74}, {"state": "the surface after the step", "is": "a minimum", "lengths_Å": {"B159–N101": 1.52}, "stiff_vibrations_per_cm": [1370, 1589, 3349, 3574, 3625], "bonded_neighbours_Å": {"N101": "B159 1.52, Si89 1.74, Si65 1.74", "B159": "N163 1.41, N134 1.44, N101 1.52"}, "bader_charges_e": {"N101": -2.29, "B159": 2.24}, "gap_eV": {"r²SCAN+rVV10": 3.74, "HSE06-D3(BJ)": 4.19}, "band_edges_from_the_vacuum_eV": {"r²SCAN+rVV10": {"highest_filled": -4.33, "lowest_empty": -0.59}, "HSE06-D3(BJ)": {"highest_filled": -4.94, "lowest_empty": -0.76}}, "dipole_e_Å": 0.67}, {"state": "the leaving gas", "is": "a molecule of NH₃", "lengths_Å": {"H125–N160": 1.01}, "stiff_vibrations_per_cm": [1663, 1665, 3450, 3571, 3575], "bonded_neighbours_Å": {"H125": "N160 1.01", "N160": "H125 1.01, H161 1.01, H162 1.01"}, "bader_charges_e": {"H125": 0.4, "N160": -1.23}, "homo_lumo_gap_eV": {"r²SCAN+rVV10": 6.21, "HSE06-D3(BJ)": 6.75}}]}, "structures": {"about": "Positions in Å of the reacting groups and the atoms that hold them, with the vacuum along +z. The slab is periodic in its plane, so two bonded atoms may be printed a cell apart. The minima and saddles are r²SCAN+rVV10's.", "the path's start": "Si65 5.08 9.18 11.55; Si89 3.90 11.61 13.02; N101 4.57 10.05 12.94; H125 4.39 9.41 13.72; N134 1.69 8.94 14.53; B159 2.74 8.76 15.53; N160 3.89 8.01 15.21; H161 3.88 7.28 14.50; H162 4.70 7.96 15.80; N163 2.59 9.35 16.82", "the saddle": "Si65 5.03 9.23 11.63; Si89 3.93 11.57 13.02; N101 4.49 10.00 13.02; H125 4.25 7.63 13.53; N134 2.05 8.98 14.43; B159 3.41 8.96 14.92; N160 4.31 7.79 14.56; H161 4.09 6.87 14.97; H162 5.31 8.06 14.72; N163 3.76 9.62 16.13", "the path's end": "Si65 5.02 9.19 11.65; Si89 3.91 11.60 13.03; N101 4.43 9.95 13.11; H125 4.19 7.14 13.92; N134 2.26 8.98 14.28; B159 3.77 9.24 14.42; N160 4.47 7.82 14.62; H161 4.18 7.48 15.54; H162 5.50 7.97 14.62; N163 3.99 9.92 15.77"}, "notes_on_the_results": {"doubts": ["N101–H125 parted between the path's start and intermediate 1, where no saddle was located, so the saddles given are those of other parts of the step.", "The path's start lies 0.44 eV above the surface before the step. No path up to it was converged, so a higher saddle may lie there.", "Intermediate 1 lies 1.11 eV above the path's start. No path up to it was converged, so a higher saddle may lie there.", "The products apart lie below the path's end, so the surface or the molecule has rearranged, and the desorption energy is no plain binding energy."]}, "run_times": ["search for the lowest product with the learned potential PET-MAD and D3(BJ), 4 runs (163 to 167 atoms): 568 to 928 s each on 16 vCPUs (AMD EPYC).", "first guesses at the step's saddles with the learned potential PET-MAD and D3(BJ), 4 runs (163 to 167 atoms): 565 to 1,002 s each on 16 vCPUs (AMD EPYC).", "relaxations with a learned potential, and not DFT, 4 runs (161 to 165 atoms): 28 to 49 s each on one shared H100.", "checks of the proposed structures with the learned potential PET-MAD and D3(BJ), 5 runs (163 to 167 atoms): 48 to 303 s each on 8 vCPUs (AMD EPYC, Intel Xeon).", "search for the step's paths with the learned potential PET-MAD and D3(BJ) (165 atoms): 7,197 s on 16 vCPUs (Intel Xeon).", "searches for saddles and their ends with a learned potential, and not DFT, 3 runs (165 atoms): 17 to 217 s each on one shared H100.", "single points of a molecule or a capped cluster in HSE06-D3(BJ), ωB97M-V, r²SCAN+rVV10, in a triple-zeta basis, in PySCF, 5 runs (4 to 20 atoms): 16 to 163 s each on 8 vCPUs (AMD EPYC).", "CCSD(T) of a molecule or a capped cluster in a triple-zeta basis, with MP2 in a quadruple-zeta one, in PySCF, 3 runs (20 atoms): 172 to 351 s each on 16 vCPUs (AMD EPYC, Intel Xeon).", "CCSD(T) of a molecule or a capped cluster in a triple-zeta basis, with MP2 in a quadruple-zeta one, in PySCF, 2 runs (4 to 16 atoms): 9 to 183 s each on 8 vCPUs (AMD EPYC)."]}